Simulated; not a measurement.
{"formula": "Sr4V3O10", "space_group": "Immm", "property": "a calculation that gave no result", "of": {"calculation": "a core-hole calculation", "settings": {"element": "O", "functional": "r2scan+u"}}, "method": {"name": "a core-hole calculation in r²SCAN+U, for the crystal as relaxed in r²SCAN+U (U = 1 eV on V)", "program": "dft"}, "notes": ["The remaining notes are on the crystal's structure and ground state.", "r²SCAN+U can choose the wrong magnetic order, or give one to a crystal that really has none.", "A U can give moments to a compound with one d electron that really has none, as it does the metal SrVO₃, and VO₂, whose ions really pair.", "With a U, an order of the d orbitals can distort a crystal far more than it really does."], "caution": "The crystal's structure or ground state is in some doubt; see the notes after the results.", "structure": {"cell": {"a": 3.845, "b": 3.898, "c": 27.657}, "sites": [["Sr", "4i", 0, 0, 0.2988], ["Sr", "4i", 0, 0, 0.4307], ["V", "2a", 0, 0, 0], ["V", "4i", 0, 0, 0.1389], ["O", "2b", 0, 0.5, 0.5], ["O", "2d", 0.5, 0, 0.5], ["O", "4i", 0, 0, 0.0718], ["O", "4i", 0, 0, 0.2078], ["O", "4j", 0.5, 0, 0.1389], ["O", "4j", 0.5, 0, 0.3609]], "relaxed_in": "r²SCAN+U (U = 1 eV on V)", "starting_structure": "a calculated one from the Materials Project"}, "ground_state": {"method": "r²SCAN+U", "program": "dft", "energy_above_hull_meV_per_atom": 10, "magnetic_order": "antiferromagnetic", "kind_of_order_is_decided_in_this_method": false}, "notes_on_the_results": {"notes": ["The electrons did not reach self-consistency.", "The remaining notes are on the crystal's structure and ground state.", "The crystal's structure is within 0.1 Å of space group I4/mmm.", "The crystal's relaxation began in space group I4/mmm with 17 atoms in the primitive cell, and didn't keep that symmetry.", "The magnetic order is undecided, since the states that were compared may fill their orbitals differently.", "The crystal comes out as a metal with its U, which suits insulators: a U favours moments, and an order of charges or orbitals that would open a gap can be missed."]}, "run_times": {"this_calculation": ["r²SCAN+U single point (34 atoms, 60 k-points, spin-polarised): 30 s on 16 vCPUs (AMD EPYC).", "r²SCAN+U ΔSCF core-level binding energy from a ground state and a core-hole run (102 atoms, 20 k-points, spin-polarised): 8.3 min on 16 vCPUs (AMD EPYC).", "r²SCAN+U ΔSCF core-level binding energy from a ground state and a core-hole run, with its SCF unconverged (102 atoms, 20 k-points, spin-polarised): 37 min on 16 vCPUs (AMD EPYC).", "Together these used 12 vCPU-hours."]}}